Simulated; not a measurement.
{"formula": "Cu3Au", "space_group": "Pm-3m", "property": "relaxed structure and ground state", "method": {"name": "r²SCAN+rVV10", "program": "dft", "spin_orbit_shift_from": {"band gap": "r²SCAN+rVV10+SOC", "formation energy": "r²SCAN+rVV10+SOC"}, "in_general": "The crystal is relaxed with density functional theory in a plane-wave PAW code, using r²SCAN+rVV10, with spin. That is r²SCAN, a meta-GGA functional, with the nonlocal rVV10 term for dispersion forces. DFT starts from a learned potential's guess (PET-MAD or PET-OMat) where that lies near the starting structure, and from the starting structure too where the guess goes far. A few collinear magnetic orders are tried wherever a moment survives, and the relaxation keeps the starting symmetry unless such an order lowers it. All this is at 0 K, for perfectly ordered crystals, without zero-point energy, spin–orbit coupling or a Hubbard U."}, "structure": {"cell": {"a": 3.717}, "sites": [["Cu", "3c", 0, 0.5, 0.5], ["Au", "1a", 0, 0, 0]], "relaxed_in": "r²SCAN+rVV10", "starting_structure": "a measured one from the Crystallography Open Database", "before_relaxation": {"space_group": "Pm-3m", "cell": {"a": 3.74}, "sites": [["Cu", "3c", 0, 0.5, 0.5], ["Au", "1a", 0, 0, 0]]}}, "values": {"volume_Å3_per_atom": 12.83, "density_g_per_cm3": 12.54, "formation_energy_eV_per_atom": -0.041, "cohesive_energy_eV_per_atom": 4.09, "band_gap_eV": 0.0, "formation_energy_with_spin_orbit_eV_per_atom": -0.053, "band_gap_with_spin_orbit_eV": 0.0, "magnetic_order": "none"}, "measured": ["Measured at an unlisted temperature: a = 3.740 Å (Crystal Structures, page 89, 1973; COD 9013496). The relaxed volume is 1.8% smaller."], "notes_on_the_results": {"notes": ["Relaxed Cu₃Au: space group Pm-3m, 4 atoms in the primitive cell, 12.83 Å³ per atom, 12.54 g/cm³", "Neighbours: Cu has 8 Cu at 2.63 Å and 4 Au at 2.63 Å [cuboctahedron]. Au has 12 Cu at 2.63 Å [cuboctahedron]. The shortest Au–Au distance is 3.72 Å.", "Formation energy: −0.041 eV per atom, from fcc Cu (space group Fm-3m) and fcc Au (space group Fm-3m).", "Magnetism: no moments. No lower state came from starting with parallel spins.", "Band gap (r²SCAN+rVV10): none, so it is a metal. The density of states at the Fermi level, averaged over about 0.1 eV, is 0.26 per eV per atom.", "In r²SCAN+rVV10 it is a metal with spin–orbit coupling and without it. The coupling hardly changes the density of states at the Fermi level.", "In r²SCAN+rVV10 the coupling lowers the formation energy by 0.012 eV per atom, to −0.053."]}, "run_times": {"this_calculation": ["r²SCAN+rVV10 single point, 4 runs (4 atoms): from 2 s (686 k-points, light settings) to 14 s (686 k-points, spin-polarised, light settings) on 4 vCPUs (AMD EPYC), summing to 25 s.", "r²SCAN+rVV10 relaxation (4 atoms, 686 k-points, 4 steps): 8 s on 4 vCPUs (AMD EPYC).", "r²SCAN+rVV10 relaxation (4 atoms, 4,394 k-points, 3 steps): 6 s on 16 vCPUs (AMD EPYC).", "r²SCAN+rVV10 single point with band energies (4 atoms, 864 k-points, bands at 146 k-points): 10 s on 4 vCPUs (AMD EPYC).", "r²SCAN+rVV10 single point with density of states (4 atoms, 2,916 k-points): 8 s on 4 vCPUs (AMD EPYC).", "r²SCAN+rVV10+SOC single point with density of states (4 atoms, 2,916 k-points): 15 s on 16 vCPUs (AMD EPYC).", "Together these used 9.0 vCPU-minutes."]}}